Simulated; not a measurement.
{"formula": "Y5Ir2Ga", "space_group": "I4/mcm", "property": "electric field gradients and quadrupole couplings", "method": {"name": "r²SCAN", "program": "dft", "known_error": "These runs use the DFT code's usual PAW data, as the ground state did."}, "notes": ["The gradients are for atoms at rest. Vzz is the tensor's principal value of largest size. A coupling is the size of eQVzz/h, for the isotope's tabulated quadrupole moment Q (Stone, IAEA, INDC(NDS)-0833, 2021). A site's number counts its element's sites in the structure's order.", "Spin–orbit coupling is left out, which can move the gradients at and beside Ir. In our tests it moved some heavy elements' by next to nothing, and Bi's in Bi₂Se₃ by over half.", "The gradients are those of the magnetic state, whose order, uneven filling of the orbitals or slight distortion can give a site a gradient or an asymmetry that the structure's symmetry forbids. Where it makes a site's atoms differ, the largest is given. An NQR line leaves out the hyperfine field of that order, which would split it."], "caution": "Some of these results are doubtful; see the notes after them.", "values": {"sites": {"Y1": {"Vzz_1e21_V_per_m2": 6.17, "asymmetry": 0.0}, "Y2": {"Vzz_1e21_V_per_m2": 0.93, "asymmetry": 0.06}, "Ir": {"Vzz_1e21_V_per_m2": -17.7, "asymmetry": 0.16, "Vzz_axis": "at right angles to c (towards a neighbouring Ir)", "isotope": "191Ir", "quadrupole_coupling_size_MHz": 349, "highest_NQR_line_MHz": 175}, "Ga": {"Vzz_1e21_V_per_m2": 0.24, "asymmetry": 0.0, "isotope": "69Ga", "quadrupole_coupling_size_MHz": 1.0, "highest_NQR_line_MHz": 0.5}}}, "structure": {"cell": {"a": 7.683, "c": 13.311}, "sites": [["Y", "4c", 0, 0, 0], ["Y", "16l", 0.1611, 0.6611, 0.1383], ["Ir", "8h", 0.3612, 0.8612, 0], ["Ga", "4a", 0, 0, 0.25]], "relaxed_in": "r²SCAN", "starting_structure": "a calculated one from the Alexandria database"}, "ground_state": {"method": "r²SCAN", "program": "dft", "energy_above_hull_meV_per_atom": 33, "magnetic_order": "ferromagnetic", "kind_of_order_is_decided_in_this_method": false}, "notes_on_the_results": {"notes": ["By Löwdin's projections in the DFT code, Ir's d orbitals hold 8.17 electrons, and dxy + dx²−y² − (dxz + dyz)/2 − dz² is +0.04, with z along the axis of Vzz. These counts move charge from anions to cations, so they compare only between sites with like neighbours, and to about 0.03 electron. A positive imbalance makes Vzz more positive, but uneven p orbitals, which aren't counted, often outweigh it.", "The gradient at Ir is less sure than the known error says.", "At Y1, Y2 and Ga, a coarser mesh of k-points may change the gradient by up to a quarter, or by 0.04 × 10²¹ V/m² where it is small.", "The remaining notes are on the crystal's structure and ground state.", "The magnetic order is undecided, since the lowest states are too close to rank with confidence. DFT often gives a metal weak moments that the real one lacks, so this one's may not be real."]}, "run_times": {"this_property": ["r²SCAN single point with electric field gradients (16 atoms, 600 k-points, spin-polarised): 4.5 min on 16 vCPUs (Intel Xeon).", "r²SCAN single point with electric field gradients on a coarser k-mesh as a check (16 atoms, 245 k-points, spin-polarised): 4.0 min on 4 vCPUs (Intel Xeon).", "r²SCAN single point (16 atoms, 245 k-points, spin-polarised): 55 s on 16 vCPUs (Intel Xeon).", "Together these used 1.7 vCPU-hours."]}}